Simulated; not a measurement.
{"formula": "KPuN2", "space_group": "R-3m", "property": "electric field gradients and quadrupole couplings", "method": {"name": "r²SCAN", "program": "dft", "known_error": "In our tests on 74 crystals, none a known magnet or with a U, 83 quadrupole couplings lay typically 10% from the measured ones, but small ones can be far off, and in four salts with nearly degenerate d orbitals Fe's Mössbauer splittings were mostly 1.6 to 3 times too large."}, "notes": ["The gradients are for atoms at rest. Vzz is the tensor's principal value of largest size. A coupling is the size of eQVzz/h, for the isotope's tabulated quadrupole moment Q (Stone, IAEA, INDC(NDS)-0833, 2021).", "Spin–orbit coupling is left out, which can move the gradients at and beside Pu. In our tests it moved some heavy elements' by next to nothing, and Bi's in Bi₂Se₃ by over half.", "The gradients are those of the magnetic state, whose order, uneven filling of the orbitals or slight distortion can give a site a gradient or an asymmetry that the structure's symmetry forbids. Where it makes a site's atoms differ, the largest is given. An NQR line leaves out the hyperfine field of that order, which would split it.", "The remaining notes are on the crystal's structure and ground state.", "A partly filled 5f shell has several states in r²SCAN, and a calculation can end in one that is up to 0.1 eV per atom above the lowest, with another gap and another ranking of the magnetic orders. In our tests, r²SCAN's volumes for metals with moments on plutonium ran from 6% too small to 10% too large.", "The ground state's moments on plutonium are the spins alone, without the orbital moments that spin–orbit coupling brings. The real moments on plutonium, and their order, may be quite different, and in many such metals they vanish.", "DFT can miss strong correlation in the 5f bands of plutonium, so the real states at the Fermi level may be quite different.", "The ground state's two gaps alone don't show whether spin–orbit coupling has inverted the bands.", "r²SCAN can give a metal moments that are too large, or that the real one lacks, and can choose the wrong order."], "caution": "Some of these results are doubtful; see the notes after them.", "structure": {"cell": {"a": 3.498, "c": 19.112}, "sites": [["K", "3a", 0, 0, 0], ["Pu", "3b", 0, 0, 0.5], ["N", "6c", 0, 0, 0.2211]], "relaxed_in": "r²SCAN", "starting_structure": "a calculated one, made by putting other elements into a structure from the Materials Project or the Crystallography Open Database and relaxing it with the learned potential PET-OMat"}, "values": {"sites": {"K": {"Vzz_1e21_V_per_m2": -4.8, "asymmetry": 0.0, "isotope": "39K", "quadrupole_coupling_size_MHz": 7.01, "highest_NQR_line_MHz": 3.5}, "Pu": {"Vzz_1e21_V_per_m2": null}, "N": {"Vzz_1e21_V_per_m2": 0.68, "asymmetry": 0.0, "Vzz_axis": "along c", "isotope": "14N", "quadrupole_coupling_size_MHz": 0.334, "highest_NQR_line_MHz": 0.251}}}, "ground_state": {"method": "r²SCAN", "program": "dft", "energy_above_hull_meV_per_atom": 0, "magnetic_order": "ferromagnetic", "kind_of_order_is_decided_in_this_method": false}, "notes_on_the_results": {"notes": ["In 10²¹ V/m², Vzz comes out as +82.6 (asymmetry 0.00) at Pu. That isn't given as a value, since the f shell may be partly filled, and this calculation can't be relied on for which of its orbitals are filled.", "By Löwdin's projections, N's p orbital along the axis of Vzz holds 1.36 electrons, and the two across it 1.32 each on average. These counts move charge from anions to cations, so they compare only between sites with like neighbours, and to about 0.03 electron. In our tests an imbalance of under 0.2 electron followed the gradient poorly.", "At K, a coarser mesh of k-points may change the gradient by up to a quarter, or by 0.04 × 10²¹ V/m² where it is small.", "The remaining notes are on the crystal's structure and ground state.", "The magnetic order is undecided, since the lowest states are too close to rank with confidence."]}, "run_times": {"this_property": ["r²SCAN single point with electric field gradients, 2 runs (4 atoms, spin-polarised): 78 s (6,250 k-points) and 2.8 min (16,384 k-points) on 16 vCPUs (Intel Xeon).", "r²SCAN single point (4 atoms, 3,200 k-points, spin-polarised): 52 s on 16 vCPUs (Intel Xeon).", "Together these used 80 vCPU-minutes."]}}